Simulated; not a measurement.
{"formula": "YRuRhGa2", "space_group": "I-4m2", "property": "optical response and colour of a metal", "method": {"name": "r²SCAN", "program": "dft", "known_error": "In our tests on 21 metals, its reflectance near 633 nm missed the measured one by 4 percentage points in the median, but by 19 to 28 in copper, TiN and AuAl₂, and in an earlier test by 38 in VN."}, "notes": ["The spectrum is that of independent particles, without local fields or spin–orbit coupling. The free electrons' damping isn't calculated, but taken as 0.1 eV. The transitions between bands are smeared by 0.1 eV, and their lifetimes, which would smooth peaks and dips, are left out.", "A reflectance is a flat surface's at normal incidence, and the colour is that of its mirror reflection in daylight. They and ε are means over polarisations. The film is free-standing and has that mean ε, and the sunlight is AM1.5G. The sphere is far smaller than the wavelength, and a value for a range is a mean over photon energy.", "The lowest plasmon is taken as the first energy at which ε₁ rises through zero with an ε₂ under 2, or under 5 if that zero is sharp. The strongest peak of energy loss can lie far higher. Over 8 eV ε₁ often grazes zero, so the plasmon can be many eV wide, and another zero could have counted. Its energy hasn't been tested against measurement."], "structure": {"cell": {"a": 4.34, "c": 9.439}, "sites": [["Y", "2a", 0, 0, 0], ["Ru", "2c", 0, 0.5, 0.25], ["Rh", "2d", 0, 0.5, 0.75], ["Ga", "4e", 0, 0, 0.3664]], "relaxed_in": "r²SCAN", "starting_structure": "a calculated one from the Alexandria database"}, "values": {"unscreened_plasma_energy_of_free_electrons_eV": 2.43, "least_unscreened_plasma_energy_over_polarisations_eV": 2.02, "polarisation_of_plasmon_and_onset": "across c", "lowest_plasmon_eV": 14.51, "interband_onset_eV": null, "reflectance_percent": {"450 nm": 45, "550 nm": 55, "633 nm": 56, "650 nm": 56}, "permittivity_at_633_nm": {"ε1": -1.8, "ε2": 19}, "interband_ε2": {"0.5 eV": 92, "0.75 eV": 65, "1 eV": 33, "1.25 eV": 27, "1.5 eV": 22, "2 eV": 19, "3 eV": 9.5, "5 eV": 6.8}, "plasmonic_quality_−ε1/ε2_at_633_nm": 0.09, "colour_CIELAB": {"L*": 78, "a*": -2, "b*": 9, "C*": 9}, "sunlight_absorbed_by_an_opaque_piece_percent": 43, "daylight_through_a_10_nm_film_percent": 27, "width_of_hyperbolic_range_eV": 0.0, "absorption_of_a_small_sphere_in_water_um2_per_um3": {"400 to 700 nm": 20, "700 to 1350 nm": 5.5}, "mean_interband_ε2_from_800_to_2500_nm": 47}, "ground_state": {"method": "r²SCAN", "program": "dft", "energy_above_hull_meV_per_atom": 24, "magnetic_order": "none"}, "notes_on_the_results": {"notes": ["The free electrons' plasma energy is 2.43 eV (2.6 across c and 2.0 along c). The plasmon is given for light polarised across c, where the crystal conducts best. That polarisation's ε₁ first rises through zero at 0.31 eV, but with an ε₂ of 51 that is too damped to count as a plasmon. The lowest zero that is sharp, or has little loss, is the plasmon at 14.51 eV.", "Up to 8 eV, the mean ε₂ of the transitions between bands has local peaks of 113 at 0.6 eV, 11 at 4.2 eV and 7.3 at 6.4 eV. For light polarised across c, the ε₂ of the transitions between bands is already over 1 at 0.3 eV, the lowest energy that is looked at, so no onset is given. A clear window, in which it stays under 1 just above the plasmon, is looked for only where the plasmon lies under 5 eV.", "The absorption of a small sphere of it in water has no strong, clear peak between 0.5 and 5 eV, but rises to 70 μm² per μm³ by 5 eV. The sphere's plasmon needs ε₁ near −3.5 and a small ε₂.", "From 0.85 eV to 1.94 eV, ε₁ is negative for one polarisation and positive for another, and that is the widest of several such stretches. But to count as hyperbolic it has to be larger in size than ε₂ in both, and no such range is 0.05 eV wide. Within that stretch it comes nearest at 1.00 eV, where ε is 9.6 + 35i across c and −34 + 30i along c."]}, "run_times": {"this_property": ["r²SCAN single point with independent-particle optics (5 atoms, 800 k-points, 400-point k-mesh for the optics, 79 bands, k·p interpolation between the k-points): 47 s on 4 vCPUs (AMD EPYC)."]}}